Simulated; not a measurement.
{"formula": "AgGaGeSe4", "space_group": "I-4", "property": "lattice thermal conductivity", "of": {"temperature_K": 300}, "method": {"name": "the phonons' Boltzmann equation with three-phonon, four-phonon and isotope scattering, and wave-like tunnelling between branches, on forces from r²SCAN+rVV10", "program": "The DFT code, phono3py 4.13 and FourPhonon 1.3, with our own scripts for the force constants", "known_error": "In our test of r²SCAN near 300 K on 44 crystals that are bonded in three dimensions, it lay typically 13% above single crystals' measured values and 50% above polycrystals', and one in ten was off by a factor of 2."}, "notes": ["The crystal is taken as perfectly ordered, and any mixing of its elements on one kind of site, as in a solid solution, would usually lower the conductivity, and greatly if their masses differ widely.", "The conductivity is a mean over directions, for the perfect lattice as it is at 0 K, whether or not that survives to this temperature.", "The force constants were fitted to the forces in 206 randomly displaced supercells, with Born charges found by perturbation theory with r²SCAN.", "The strongest bonds set the cubic forces' share, which says little of a loosely held atom.", "The carriers' medians are weighted by the heat that each mode carries, and that of the free path needn't be the product of the other two. These medians follow whichever modes still carry the heat, so more scattering can raise them.", "Branches are counted from the lowest at each wavevector.", "The phonons' mesh has 1,694 wavevectors, and a listed mode's share of the heat is that of all its equivalent wavevectors together. The modes nearest Γ also stand for the longer waves that the mesh misses, so their shares, and those of the lowest frequencies, depend on the mesh.", "Tunnelling between branches is in the conductivity, and is left out of the shares of the heat and of the medians.", "Wavevectors q are in the reciprocal axes of the conventional cell.", "The remaining notes are on the crystal's structure and ground state.", "r²SCAN+rVV10 puts Cu's and Ag's filled d levels too high, so such a compound's gap is typically 0.6 to 1.1 eV too narrow, and can close."], "values": {"conductivity_W_per_m_K": 2.4, "conductivity_by_axis_W_per_m_K": {"a": 2.3, "b": 2.3, "c": 2.5}, "isotopically_pure_conductivity_W_per_m_K": 2.4, "conductivity_in_100_nm_grains_W_per_m_K": 1.4, "conductivity_by_axis_within_one_100_nm_grain_W_per_m_K": {"a": 1.4, "b": 1.4, "c": 1.5}, "frequency_below_which_heat_is_carried_in_100_nm_grains_cm-1": {"50%": 35, "90%": 78}, "percent_of_heat_by_the_lowest_three_branches_in_100_nm_grains": 78, "lattice_thermal_diffusivity_mm2_per_s": 1.5, "isochoric_heat_capacity_MJ_per_m3_K": 1.58, "heat_carriers": {"median_free_path_nm": 63, "median_speed_km_per_s": 1.7, "median_lifetime_ps": 32, "percent_of_heat_capacity_that_carries_half_the_heat": 0.63}, "frequency_below_which_heat_is_carried_cm-1": {"50%": 27, "90%": 61}, "percent_of_heat_by_frequency_cm-1": {"0 to 10": 3, "10 to 20": 29, "20 to 30": 24, "30 to 40": 21, "40 to 50": 8, "50 to 60": 5, "60 to 70": 2, "70 to 80": 3, "80 to 90": 1, "90 to 100": 1, "over 100": 4}, "percent_of_heat_by_branch": {"1": 36, "2": 26, "3": 24, "4": 3, "5": 2, "6": 3, "7 to 21": 5}, "modes_that_carry_the_most_heat": [{"branch": 3, "at": "q = (1/11, 0, 0)", "equivalent_wavevectors": 4, "frequency_cm-1": 17, "speed_km_per_s": 3.1, "lifetime_ps": 88, "percent_of_heat": 4.1}, {"branch": 3, "at": "q = (1/11, 0, 1/7)", "equivalent_wavevectors": 8, "frequency_cm-1": 25, "speed_km_per_s": 3.4, "lifetime_ps": 41, "percent_of_heat": 3.6}, {"branch": 3, "at": "q = (0, 0, 1/7)", "equivalent_wavevectors": 2, "frequency_cm-1": 15, "speed_km_per_s": 3.2, "lifetime_ps": 170, "percent_of_heat": 3.3}, {"branch": 1, "at": "q = (1/11, 0, 1/7)", "equivalent_wavevectors": 8, "frequency_cm-1": 10, "speed_km_per_s": 1.5, "lifetime_ps": 200, "percent_of_heat": 3.3}, {"branch": 1, "at": "q = (1/11, 0, 0)", "equivalent_wavevectors": 4, "frequency_cm-1": 11, "speed_km_per_s": 2.0, "lifetime_ps": 160, "percent_of_heat": 3.0}, {"branch": 2, "at": "q = (1/11, 0, 0)", "equivalent_wavevectors": 4, "frequency_cm-1": 12, "speed_km_per_s": 2.2, "lifetime_ps": 110, "percent_of_heat": 2.6}, {"branch": 2, "at": "q = (1/11, 0, 1/7)", "equivalent_wavevectors": 8, "frequency_cm-1": 16, "speed_km_per_s": 2.1, "lifetime_ps": 68, "percent_of_heat": 2.4}, {"branch": 1, "at": "q = (1/11, 1/11, 1/7)", "equivalent_wavevectors": 8, "frequency_cm-1": 15, "speed_km_per_s": 2.0, "lifetime_ps": 89, "percent_of_heat": 2.4}], "heat_capacity_weighted_anharmonic_linewidth_percent_of_frequency": 1.8, "cubic_forces_at_classical_thermal_displacements_percent_of_harmonic": 19, "four_phonon_percent_of_heat_carrying_phonons_scattering": 15, "tunnelling_percent_of_conductivity": 3}, "structure": {"cell": {"a": 5.765, "c": 10.458}, "sites": [["Ag", "2a", 0, 0, 0], ["Ga", "2c", 0, 0.5, 0.25], ["Ge", "2b", 0, 0, 0.5], ["Se", "8g", 0.2207, 0.2409, 0.6383]], "relaxed_in": "r²SCAN+rVV10", "starting_structure": "a calculated one, made by putting other elements into a structure from the Materials Project or the Crystallography Open Database and relaxing it with the learned potential PET-OMat"}, "ground_state": {"method": "r²SCAN+rVV10", "program": "dft", "energy_above_hull_meV_per_atom": 0, "magnetic_order": "none"}, "notes_on_the_results": {"notes": ["The conductivity would be 19% higher without four-phonon scattering, and unchanged in the relaxation-time approximation.", "Our own correction for the longest sound waves, which phono3py's mesh samples poorly, gives 13% of the conductivity.", "The grains' walls are taken to scatter every phonon. The conductivity in grains includes 0.07 W/(m K) of tunnelling, which was calculated again with the walls' scattering added to the modes' widths. The values by axis within one grain include tunnelling.", "By the fitted force constants, the lowest optical mode at Γ is 50 cm⁻¹, moving the atoms mostly perpendicular to c, with 46% of its kinetic energy on Ag and 44% on Se; and the lowest mode of the waves that double the cell, at q = (1/2, 0, 1/2), is 36 cm⁻¹, with 48% of its kinetic energy on Se, 29% on Ag and 13% on Ga. Under 40 cm⁻¹ the fit can be off by tens of cm⁻¹, and can hide a weak instability. A mode can be low because its atoms are heavy, so these shares needn't show which atom is held most loosely.", "A separate calculation of its harmonic spectrum, by frozen waves, found no imaginary mode at its own wavevectors."]}, "run_times": {"this_property": ["Drawing of randomly displaced supercells: 2 s on 4 vCPUs (AMD EPYC).", "r²SCAN+rVV10 single point, 140 runs: from 7 s (21 atoms, 18 k-points) to 20 s (35 atoms, 12 k-points) on 16 vCPUs (AMD EPYC), summing to 25 min.", "r²SCAN+rVV10 single point, 70 runs: from 13 s (21 atoms, 9 k-points) to 27 s (28 atoms, 9 k-points) on 4 vCPUs (AMD EPYC), summing to 22 min.", "r²SCAN DFPT permittivity and Born charges with their ground state (7 atoms, 5×5×5 k-mesh, further k-points of its own for the field's response): 25 s on 16 vCPUs (AMD EPYC).", "phono3py and FourPhonon, phonon Boltzmann transport with three-phonon scattering and randomly sampled four-phonon processes, after a fit of force constants to given forces (7 atoms, 1,694 three-phonon q-points): 4.1 min on 16 vCPUs (AMD EPYC).", "Together these used 9.5 vCPU-hours."]}}